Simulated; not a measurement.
{"formula": "HgCd2Se3", "space_group": "Cc", "property": "self-trapping of a carrier as a small polaron", "of": {"carrier": "electron"}, "method": {"name": "r²SCAN+rVV10 supercell at one k-point, searched from several distortions in PBEsol, with the carrier's self-interaction avoided by taking its energy from an orbital of the distorted, neutral cell and its forces from a run with a twentieth of it", "program": "VASP 6.6.1, with our DFT code for the permittivities", "known_error": "In 34 cases in oxides and halides, of which only three were free holes, it agreed with measurement on whether a carrier traps itself."}, "notes": ["A starting distortion around a single atom was calculated for Hg and Cd, and for no other element.", "Only a few of the crystal's bonds and sites were distorted, so a trap elsewhere isn't ruled out.", "The values leave out spin–orbit coupling.", "The remaining notes are on the crystal's structure and ground state.", "With spin–orbit coupling a gap in r²SCAN+rVV10 is usually too narrow, so it needn't be nearer the real one than the gap without."], "caution": "The crystal's structure or ground state is in some doubt; see the notes after the results.", "values": {"trapping_energy_eV": 0.0}, "structure": {"cell": {"a": 7.488, "b": 12.97, "c": 7.495, "beta": 109.52}, "sites": [["Hg", "4a", 0, 0.0839, 0], ["Cd", "4a", 0.0005, 0.25, 0.5007], ["Cd", "4a", 0.4986, 0.083, 0.5007], ["Se", "4a", 0.3732, 0.4159, 0.1234], ["Se", "4a", 0.3744, 0.2486, 0.627], ["Se", "4a", 0.3773, 0.0836, 0.127]], "relaxed_in": "r²SCAN+rVV10", "starting_structure": "a calculated one from the Alexandria database"}, "ground_state": {"method": "r²SCAN+rVV10", "program": "our DFT code", "energy_above_hull_meV_per_atom": 12, "magnetic_order": "none"}, "notes_on_the_results": {"notes": ["The supercell has 48 atoms, and its images lie 11.4 Å apart. In that cell, at one mean-value k-point, away from Γ, VASP relaxed three starting distortions with PBEsol, in which none bound the electron, and then the likeliest of them with r²SCAN+rVV10. In r²SCAN+rVV10, at that k-point, the undistorted cell's lowest empty orbital is 59% on Se, 22% on Hg and 19% on Cd, counting only what lies within spheres about the atoms, which would miss much of it if it is s-like.", "No self-trapped electron was found. From the likeliest starting structure it spread too far to count as localised in both functionals, even when the forces that it exerts on the atoms were artificially increased. So the trapping energy is given as 0. A large polaron, wider than the cell, isn't ruled out.", "The remaining notes are on the crystal's structure and ground state.", "In r²SCAN+rVV10, a gap as narrow as this crystal's is often half the real one, or less."]}, "run_times": {"this_property": ["Our DFT code, r²SCAN single point, 2 runs (12 atoms): 16 s (3×3×3 k-mesh) and 46 s (5×5×5 k-mesh) on 4 vCPUs (AMD EPYC).", "Our DFT code, r²SCAN single point with band energies (12 atoms, 84 k-points, bands at 136 k-points): 34 s on 16 vCPUs (AMD EPYC).", "Our DFT code, r²SCAN single point with band energies (12 atoms, 84 k-points, bands at 5 k-points): 34 s on 4 vCPUs (AMD EPYC).", "Our DFT code, r²SCAN DFPT permittivity and Born charges with their ground state (12 atoms, 3×3×3 k-mesh): 4.6 min on 16 vCPUs (AMD EPYC).", "Our DFT code, r²SCAN DFPT Γ-point phonons with their ground state (12 atoms, 3×3×3 k-mesh): 34 min on 16 vCPUs (AMD EPYC).", "pydefect, finite-size charge corrections: 2 s on 4 vCPUs (AMD EPYC)."]}}